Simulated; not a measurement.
{"formula": "K2PdCl6", "space_group": "Fm-3m", "property": "pair of antisites", "of": {"defect": "K and Pd on each other's sites", "charge": 0}, "method": {"name": "r²SCAN supercell, relaxed in a fixed cell", "program": "dft", "known_error": "It wasn't checked against measurement; in our tests larger cells changed it by up to 0.52 eV, and may change it by more where the two atoms aren't neighbours or leave their sites."}, "notes": ["Only the neutral defect was calculated, though in a crystal with a gap a charged one may cost less.", "The remaining notes are on the crystal's structure and ground state.", "In our tests on compounds of Rh, Ir, Pd, Pt or Au with oxygen or a halogen, the gap in r²SCAN was typically 30 to 50% narrower than HSE06's, which may itself be too wide."], "caution": "Some of these results are doubtful; see the notes after them.", "structure": {"cell": {"a": 9.758}, "sites": [["K", "8c", 0.25, 0.25, 0.25], ["Pd", "4a", 0, 0, 0], ["Cl", "24e", 0.2385, 0, 0]], "relaxed_in": "r²SCAN", "starting_structure": "a measured one from the Crystallography Open Database"}, "values": {"energy_to_exchange_two_nearby_atoms_eV": null}, "ground_state": {"method": "r²SCAN", "program": "dft", "energy_above_hull_meV_per_atom": 0, "magnetic_order": "none"}, "notes_on_the_results": {"notes": ["Its energy isn't settled. Of the 42 atoms over 5.5 Å away, it moves 4 by more than the 0.5 Å that is allowed. The largest such move is Cl's 0.55 Å, so the supercell may be too small for it, or the crystal unstable. In a supercell of 72 atoms that repeats every 13.8 Å, the calculation gave 4.56 eV for the exchange of K–Pd (4.23 Å). A lone swap's energy in this crystal may be very different, so nothing here counts as a value. A learned potential (PET-OMat) gave DFT its first guess."]}, "run_times": {"this_property": ["The learned potential PET-OMat, relaxations of a supercell with an antisite pair (72 atoms, 1 defect position): 92 s on 16 vCPUs (AMD EPYC).", "r²SCAN relaxation in a fixed cell, 2 runs (72 atoms, 4 k-points, 7 steps): 33 to 38 s each on 16 vCPUs (AMD EPYC).", "r²SCAN single point, 4 runs (72 atoms): from 21 s (2×2×2 k-mesh) to 54 s (4 k-points, spin-polarised) on 16 vCPUs (AMD EPYC), summing to 2.3 min.", "r²SCAN single point, 2 runs (9 atoms): 5 s (32 k-points) and 6 s (4×4×4 k-mesh) on 4 vCPUs (AMD EPYC).", "Together these used 82 vCPU-minutes.", "Its runs, timed or not, include those on the perfect crystal."]}}